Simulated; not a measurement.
{"subject": "A step of wet etching: the Ge–Si bond of GeH₂–Si on an edge of a ten-atom cage cut from silicon and capped with H, as on a (100) face, with Si elsewhere, attacked in water by F⁻, with 3 further water molecules", "context": "The cluster is a free molecule that stands for one site of SiGe, with no lattice to hold it. The etchant is met in ammonium fluoride and buffered HF. Clusters and etchants are crossed systematically, so this needn't be a workable etch, and one step's rate isn't a film's etch rate.", "cluster_smiles": "[SiH2]1[SiH]2[SiH2][SiH]3[SiH2][SiH]1[SiH2][SiH:2]([SiH2]2)[GeH2:1]3", "etchant_smiles": "[F-:3]", "numbered_atoms": "1 is the centre, 2 leaves it, and 3 or an atom like it attacks. Protons on N, O, S and halogens are free to move, so the names are of the starting forms.", "total_charge": -1, "method": {"search": "A learned potential (OrbMol-v2), with a correction for the solvent that we fitted to DFT, searched at random for the complexes, intermediates and saddles, with protons passing directly or by way of the other molecules. It kept only paths on which the named etchant breaks the named bond, though a water may bind the centre too, and which leave the cluster's other bonds whole. So an attack by another of the molecules, on another bond or on a capping group may be faster. Most of that search ran on a quicker network that we taught to copy the potential, which then refined the lowest. All structures are closed shells, so no path by way of radicals, or of the solid's own electrons and holes, was searched.", "structures_and_vibrations": "B3LYP-D4 in PySCF, in a C-PCM continuum of water with SMD's radii (but at least 2 Å for metals), then converged the lowest candidates, followed each saddle downhill to both its ends by relaxations in short steps, and gave the vibrations, by differences of its forces. Its basis is def2-SVP on H to F, and def2-TZVP on heavier atoms without the main groups' f functions, with diffuse functions on N, chalcogens and halogens. Every structure, vibration and energy here is from DFT or beyond. ", "energies": "Final energies are single points by PySCF, in the def2-TZVPD basis with density fitting, in SMD's continuum of water at 25 °C, with SMD18's radii for Br and I and at least 2 Å for each metal. Elements past Kr have def2's scalar-relativistic core potentials, and there is no other relativity, no spin–orbit coupling and no counterpoise correction. The second continuum is C-PCM, with 1.2 times the van der Waals radii (1.32 Å for H, and at least 2.4 Å for metals) and no surface tensions. The values in a vacuum are on the same structures. There most ions with two or more negative charges don't bind their last electrons, which only the basis holds in.", "charges_and_bond_orders": "Charges, Wiberg's bond orders (both in intrinsic atomic orbitals) and frontier levels are ωB97M-V's in SMD. Atoms are numbered by their lines in that point's own structure, and angles are in degrees.", "free_energies": "A free energy adds to each method's energy the zero-point and thermal terms of a rigid rotor and harmonic oscillator, with Grimme's free-rotor entropy for soft modes, at 1 mol/L. Each state is the lowest arrangement that was found for it, with no symmetry number or entropy of conformers, so values are for one bond. Changes of conformer and of hydrogen bonds, the moves of protons away from an intermediate's centre or within the reactants' and products' complexes, and a metal's uptake of water are all taken to be fast.", "barriers_and_rates": "The barrier is the largest rise in free energy along the path, from the separate reactants, their complex, or any intermediate that is reached before that rise's top. B3LYP-D4, with estimated thermal terms, judges which minima off the path are so reached. But where such a minimum seemed deep enough to raise the barrier, and its way in lay within about 30 kJ/mol of that top, ωB97M-V at 25 °C settles it for all methods. Every method's barrier is along the path that is lowest by ωB97M-V, which needn't be its own lowest. Rates are Eyring's, with no tunnelling or recrossing. The continuum is that of pure water at 25 °C at every temperature, which is a rough stand-in for a hot or concentrated bath, and its own entropy is counted in the energy. Bringing molecules together costs a gas's entropy here, so a barrier from the separate reactants probably grows too fast with temperature, by roughly 15 kJ/mol in 100 K, and these rates give no reliable activation energy."}, "known_errors": "These calculations missed their check against measurements, in every method. On 31 measured rates of molecules in water, ωB97M-V's barriers are 13 kJ/mol (17%) off on average, which is over a hundredfold in rate. It orders 49 of 53 clearly different pairs of molecules' rates rightly, but its differences are about as far off as the measured ones are large. Against 19 etch rates of Si, Ge and their compounds, each taken as one site's barrier, it's 27 kJ/mol (30%) off, and orders only 16 of 21 clear pairs rightly, so it doesn't predict selectivities. Its 22 activation energies are 30 kJ/mol (51%) too low on average. No molecule tested an oxidation, fluoride's attack on Si, or any bond of Si or Ge but Si–O, and nothing tested HfO₂, ZrO₂, a low-k film or any III–V compound but AlN. For bonds of Ge, ωB97M-V rightly makes SiGe slower than Si in TMAH, but with a barrier 40 kJ/mol (46%) too high. That of Ge in H₂O₂ is 57 (83%) too high, which wrongly makes it slower than Si there, though it really etches far faster. In our own tests, three new searches in place of the one, with an earlier and less thorough way of following them up, moved 102 barriers by 4 kJ/mol (6%) on average, 13 of them by over 10, and by at most 26. Converging and vibrating the structures again in a triple-zeta basis on every atom moved 21 smaller cases' barriers by 1.2 kJ/mol (1.4%) on average, and by at most 4. The forces leave out the grid's response. Adding it, on a finer grid, moved 34 structures' free energies by 0.3 kJ/mol on average (0.4% of a typical barrier), and by at most 3.", "separate_reactants": {"about": "The zero of every level is the cluster alone at 1 mol/L, and the etchant together with its waters at 1 mol/L, each in the continuum.", "cluster": {"centre": "Ge10", "centre's_charge": 0.1, "centre's_neighbours": [{"atoms": "Ge10–Si8", "group": "SiH(Si)(Si), which leaves", "length_ang": 2.396, "bond_order": 0.99, "charge": 0.07}, {"atoms": "Ge10–Si4", "group": "SiH(Si)(Si)", "length_ang": 2.396, "bond_order": 0.99, "charge": 0.07, "angle_from_the_leaving_atom": 109}, {"atoms": "Ge10–H25", "group": "H", "length_ang": 1.546, "bond_order": 0.97, "charge": -0.06, "angle_from_the_leaving_atom": 110}, {"atoms": "Ge10–H26", "group": "H", "length_ang": 1.546, "bond_order": 0.97, "charge": -0.06, "angle_from_the_leaving_atom": 110}], "highest_filled_eV": -9.347, "lowest_empty_eV": 0.428}, "etchant_with_its_waters": {"molecules": "F⁻ + 3 H₂O", "highest_filled_eV": -11.043, "imaginary_modes_counted_as_real_per_cm": ["44i"]}}, "mechanism": "direct: no adduct of the new group was found to lie on the path", "lowest_path_found": [{"point": "the reactants' complex", "molecules": "GeSi₉H₁₆ + F⁻ + 3 H₂O", "free_energy_at_25_C_kJ_per_mol": {"ωB97M-V": 31.6, "PBE0-D3(BJ)": 31.8, "r²SCAN-D4": 31.1, "LC-ωPBE-D3(BJ)": 31.9, "ωB97M-V in C-PCM": 43.9}, "energy_without_thermal_terms_by_ωB97M-V_kJ_per_mol": -27.0, "centre": "Ge10", "centre's_charge": 0.09, "centre's_neighbours": [{"atoms": "Ge10–Si8", "group": "SiH(Si)(Si), which leaves", "length_ang": 2.395, "bond_order": 0.99, "charge": 0.07}, {"atoms": "Ge10–Si4", "group": "SiH(Si)(Si)", "length_ang": 2.395, "bond_order": 0.98, "charge": 0.08, "angle_from_the_leaving_atom": 109}, {"atoms": "Ge10–H29", "group": "H", "length_ang": 1.547, "bond_order": 0.97, "charge": -0.06, "angle_from_the_leaving_atom": 109}, {"atoms": "Ge10–H30", "group": "H", "length_ang": 1.544, "bond_order": 0.96, "charge": -0.06, "angle_from_the_leaving_atom": 111}]}, {"point": "saddle 1", "what": "Between the two ends of its descents, Ge10–F11 forms, Ge10–O12 forms and Ge10–Si8 breaks.", "unstable_mode_per_cm": "55i", "that_mode_mostly_changes": ["Ge10–O12", "Si8–Ge10"], "free_energy_at_25_C_kJ_per_mol": {"ωB97M-V": 148.6, "PBE0-D3(BJ)": 158.2, "r²SCAN-D4": 155.5, "LC-ωPBE-D3(BJ)": 176.9, "ωB97M-V in C-PCM": 145.7}, "energy_without_thermal_terms_by_ωB97M-V_kJ_per_mol": 94.7, "centre": "Ge10", "centre's_charge": 0.73, "centre's_neighbours": [{"atoms": "Ge10–Si8", "group": "SiH(Si)(Si), which leaves", "length_ang": 4.143, "bond_order": 0, "charge": -0.41}, {"atoms": "Ge10–Si4", "group": "SiH(Si)(Si)", "length_ang": 2.395, "bond_order": 0.97, "charge": 0.04, "angle_from_the_leaving_atom": 76}, {"atoms": "Ge10–F11", "group": "F", "length_ang": 1.834, "bond_order": 0.56, "charge": -0.62, "hydrogen_bonds_accepted": 0, "angle_from_the_leaving_atom": 143}, {"atoms": "Ge10–O12", "group": "OH₂", "length_ang": 3.326, "bond_order": 0, "charge": -0.78, "hydrogen_bonds_accepted": 1, "angle_from_the_leaving_atom": 52}, {"atoms": "Ge10–H29", "group": "H", "length_ang": 1.539, "bond_order": 0.94, "charge": -0.09, "angle_from_the_leaving_atom": 113}, {"atoms": "Ge10–H30", "group": "H", "length_ang": 1.534, "bond_order": 0.94, "charge": -0.09, "angle_from_the_leaving_atom": 53}], "other_imaginary_modes_counted_as_real_per_cm": ["9i"]}, {"point": "intermediate 1", "what": "an intermediate with the bond broken and a new group on the centre", "molecules": "GeSi₉H₁₈OF⁻ + 2 H₂O", "free_energy_at_25_C_kJ_per_mol": {"ωB97M-V": 145.0, "PBE0-D3(BJ)": 155.4, "r²SCAN-D4": 149.2, "LC-ωPBE-D3(BJ)": 174.6, "ωB97M-V in C-PCM": 143.2}, "energy_without_thermal_terms_by_ωB97M-V_kJ_per_mol": 79.9, "centre": "Ge10", "centre's_charge": 0.7, "centre's_neighbours": [{"atoms": "Ge10–Si8", "group": "SiH(Si)(Si), which leaves", "length_ang": 4.419, "bond_order": 0, "charge": -0.4}, {"atoms": "Ge10–Si4", "group": "SiH(Si)(Si)", "length_ang": 2.396, "bond_order": 0.97, "charge": 0.05, "angle_from_the_leaving_atom": 75}, {"atoms": "Ge10–F11", "group": "F", "length_ang": 1.924, "bond_order": 0.43, "charge": -0.63, "hydrogen_bonds_accepted": 1, "angle_from_the_leaving_atom": 136}, {"atoms": "Ge10–O12", "group": "OH₂", "length_ang": 2.352, "bond_order": 0.23, "charge": -0.73, "hydrogen_bonds_accepted": 0, "angle_from_the_leaving_atom": 47}, {"atoms": "Ge10–H29", "group": "H", "length_ang": 1.534, "bond_order": 0.94, "charge": -0.09, "angle_from_the_leaving_atom": 128}, {"atoms": "Ge10–H30", "group": "H", "length_ang": 1.53, "bond_order": 0.94, "charge": -0.09, "angle_from_the_leaving_atom": 60}]}, {"point": "saddle 2", "what": "Between the two ends of its descents, Ge10–F11 breaks and H32 moves from O12 to Si8.", "unstable_mode_per_cm": "1159i", "that_mode_mostly_changes": ["O12–H32", "Si8–H32"], "free_energy_at_25_C_kJ_per_mol": {"ωB97M-V": 156.7, "PBE0-D3(BJ)": 161.2, "r²SCAN-D4": 144.7, "LC-ωPBE-D3(BJ)": 174.5, "ωB97M-V in C-PCM": 157.0}, "energy_without_thermal_terms_by_ωB97M-V_kJ_per_mol": 107.9, "centre": "Ge10", "centre's_charge": 0.68, "centre's_neighbours": [{"atoms": "Ge10–Si8", "group": "SiH(Si)(Si), which leaves", "length_ang": 4.213, "bond_order": 0, "charge": -0.18}, {"atoms": "Ge10–Si4", "group": "SiH(Si)(Si)", "length_ang": 2.396, "bond_order": 0.96, "charge": 0.05, "angle_from_the_leaving_atom": 80}, {"atoms": "Ge10–F11", "group": "F", "length_ang": 2.116, "bond_order": 0.28, "charge": -0.65, "hydrogen_bonds_accepted": 2, "angle_from_the_leaving_atom": 137}, {"atoms": "Ge10–O12", "group": "OH₂", "length_ang": 2.029, "bond_order": 0.45, "charge": -0.79, "hydrogen_bonds_accepted": 0, "angle_from_the_leaving_atom": 44}, {"atoms": "Ge10–H29", "group": "H", "length_ang": 1.534, "bond_order": 0.94, "charge": -0.09, "angle_from_the_leaving_atom": 136}, {"atoms": "Ge10–H30", "group": "H", "length_ang": 1.532, "bond_order": 0.94, "charge": -0.1, "angle_from_the_leaving_atom": 67}], "other_changing_bonds": [{"atoms": "Si8–H32", "length_ang": 1.827, "bond_order": 0.57}, {"atoms": "O12–H32", "length_ang": 1.279, "bond_order": 0.36}]}, {"point": "the products' complex", "molecules": "GeSi₉H₁₈OF⁻ + 2 H₂O", "free_energy_at_25_C_kJ_per_mol": {"ωB97M-V": 68.3, "PBE0-D3(BJ)": 90.6, "r²SCAN-D4": 74.2, "LC-ωPBE-D3(BJ)": 83.8, "ωB97M-V in C-PCM": 76.2}, "energy_without_thermal_terms_by_ωB97M-V_kJ_per_mol": 14.4, "centre": "Ge10", "centre's_charge": 0.69, "centre's_neighbours": [{"atoms": "Ge10–Si8", "group": "SiH₂(Si)(Si), which leaves", "length_ang": 4.378, "bond_order": 0, "charge": 0.22}, {"atoms": "Ge10–Si4", "group": "SiH(Si)(Si)", "length_ang": 2.391, "bond_order": 0.95, "charge": 0.05}, {"atoms": "Ge10–F11", "group": "F", "length_ang": 2.445, "bond_order": 0.14, "charge": -0.69, "hydrogen_bonds_accepted": 2}, {"atoms": "Ge10–O12", "group": "OH", "length_ang": 1.887, "bond_order": 0.63, "charge": -0.93, "hydrogen_bonds_accepted": 0}, {"atoms": "Ge10–H29", "group": "H", "length_ang": 1.542, "bond_order": 0.93, "charge": -0.11}, {"atoms": "Ge10–H30", "group": "H", "length_ang": 1.529, "bond_order": 0.94, "charge": -0.1}], "imaginary_modes_counted_as_real_per_cm": ["34i"]}], "barrier": {"at_25_C_kJ_per_mol": {"ωB97M-V": 156.7, "PBE0-D3(BJ)": 161.2, "r²SCAN-D4": 155.5, "LC-ωPBE-D3(BJ)": 176.9, "ωB97M-V in C-PCM": 157.0}, "range_over_the_methods_kJ_per_mol": 21.4, "that_range_as_percent_of_ωB97M-V's_barrier": 14, "by_ωB97M-V_it_runs": "from the separate reactants to saddle 2", "its_parts_by_ωB97M-V_kJ_per_mol": {"energy_in_a_vacuum": 22.6, "the_continuum": 85.3, "zero_point_energy": -7.1, "thermal_enthalpy": 0.4, "minus_T_times_entropy": 55.5}, "the_same_rise_by_the_structures'_B3LYP-D4_kJ_per_mol": 170.3}, "rates": [{"celsius": 25, "barrier_by_ωB97M-V_kJ_per_mol": 156.7, "log10_of_the_rate_per_second_with_1_mol_per_L_of_etchant": {"ωB97M-V": -14.7, "PBE0-D3(BJ)": -15.4, "r²SCAN-D4": -14.4, "LC-ωPBE-D3(BJ)": -18.2, "ωB97M-V in C-PCM": -14.7}, "log10_of_the_dilute_rate_constant_from_the_separate_reactants_by_ωB97M-V_L_per_mol_s": -14.7}, {"celsius": 80, "barrier_by_ωB97M-V_kJ_per_mol": 167.0, "log10_of_the_rate_per_second_with_1_mol_per_L_of_etchant": {"ωB97M-V": -11.8, "PBE0-D3(BJ)": -12.5, "r²SCAN-D4": -11.5, "LC-ωPBE-D3(BJ)": -14.7, "ωB97M-V in C-PCM": -11.9}}], "another_path": {"mechanism": "direct: no adduct of the new group was found to lie on the path", "points": ["the reactants' complex", {"point": "held point 1", "what": "No lower saddle was found for this part, in which Ge10–F11 forms and Ge10–Si8 breaks. In its place this is the structure relaxed with Si8–Ge10 held apart, from which DFT falls to the bonded side when it's let go.", "force_left_on_that_bond_eV_per_ang": 0.04, "free_energy_at_25_C_kJ_per_mol": {"ωB97M-V": 147.9, "PBE0-D3(BJ)": 159.0, "r²SCAN-D4": 155.0, "LC-ωPBE-D3(BJ)": 178.2, "ωB97M-V in C-PCM": 148.5}, "energy_without_thermal_terms_by_ωB97M-V_kJ_per_mol": 87.2, "centre": "Ge10", "centre's_charge": 0.73, "centre's_neighbours": [{"atoms": "Ge10–Si8", "group": "SiH(Si)(Si), which leaves", "length_ang": 4.309, "bond_order": 0, "charge": -0.44}, {"atoms": "Ge10–Si4", "group": "SiH(Si)(Si)", "length_ang": 2.392, "bond_order": 0.97, "charge": 0.04, "angle_from_the_leaving_atom": 71}, {"atoms": "Ge10–F11", "group": "F", "length_ang": 1.842, "bond_order": 0.55, "charge": -0.59, "hydrogen_bonds_accepted": 1, "angle_from_the_leaving_atom": 136}, {"atoms": "Ge10–H29", "group": "H", "length_ang": 1.532, "bond_order": 0.94, "charge": -0.08, "angle_from_the_leaving_atom": 54}, {"atoms": "Ge10–H30", "group": "H", "length_ang": 1.543, "bond_order": 0.94, "charge": -0.08, "angle_from_the_leaving_atom": 121}]}, {"point": "intermediate 2", "what": "an intermediate with the bond broken and a new group on the centre", "molecules": "GeSi₉H₁₆F⁻ + 3 H₂O", "free_energy_at_25_C_kJ_per_mol": {"ωB97M-V": 136.1, "PBE0-D3(BJ)": 141.7, "r²SCAN-D4": 139.7, "LC-ωPBE-D3(BJ)": 162.9, "ωB97M-V in C-PCM": 133.8}, "energy_without_thermal_terms_by_ωB97M-V_kJ_per_mol": 74.8, "centre": "Ge10", "centre's_charge": 0.66, "centre's_neighbours": [{"atoms": "Ge10–Si8", "group": "SiH(Si)(Si), which leaves", "length_ang": 3.511, "bond_order": 0.06, "charge": -0.33}, {"atoms": "Ge10–Si4", "group": "SiH(Si)(Si)", "length_ang": 2.393, "bond_order": 0.96, "charge": 0.07, "angle_from_the_leaving_atom": 93}, {"atoms": "Ge10–F11", "group": "F", "length_ang": 1.871, "bond_order": 0.5, "charge": -0.61, "hydrogen_bonds_accepted": 1, "angle_from_the_leaving_atom": 164}, {"atoms": "Ge10–H29", "group": "H", "length_ang": 1.536, "bond_order": 0.94, "charge": -0.09, "angle_from_the_leaving_atom": 68}, {"atoms": "Ge10–H30", "group": "H", "length_ang": 1.536, "bond_order": 0.94, "charge": -0.08, "angle_from_the_leaving_atom": 79}]}, {"point": "held point 2", "what": "No lower saddle was found for this part, in which Ge10–O12 forms. In its place this is the structure relaxed with Ge10–O12 held apart, from which DFT falls to the bonded side when it's let go.", "force_left_on_that_bond_eV_per_ang": 0.07, "free_energy_at_25_C_kJ_per_mol": {"ωB97M-V": 143.7, "PBE0-D3(BJ)": 155.5, "r²SCAN-D4": 151.4, "LC-ωPBE-D3(BJ)": 172.6, "ωB97M-V in C-PCM": 148.7}, "energy_without_thermal_terms_by_ωB97M-V_kJ_per_mol": 85.0, "note": "By ωB97M-V, with the thermal terms, it lies under a neighbouring minimum, and so is no barrier from that side.", "centre": "Ge10", "centre's_charge": 0.72, "centre's_neighbours": [{"atoms": "Ge10–Si8", "group": "SiH(Si)(Si), which leaves", "length_ang": 4.422, "bond_order": 0, "charge": -0.45}, {"atoms": "Ge10–Si4", "group": "SiH(Si)(Si)", "length_ang": 2.392, "bond_order": 0.97, "charge": 0.04, "angle_from_the_leaving_atom": 71}, {"atoms": "Ge10–F11", "group": "F", "length_ang": 1.847, "bond_order": 0.55, "charge": -0.59, "hydrogen_bonds_accepted": 1, "angle_from_the_leaving_atom": 132}, {"atoms": "Ge10–O12", "group": "OH₂", "length_ang": 3.458, "bond_order": 0, "charge": -0.81, "hydrogen_bonds_accepted": 0, "angle_from_the_leaving_atom": 50}, {"atoms": "Ge10–H29", "group": "H", "length_ang": 1.541, "bond_order": 0.94, "charge": -0.08, "angle_from_the_leaving_atom": 125}, {"atoms": "Ge10–H30", "group": "H", "length_ang": 1.531, "bond_order": 0.94, "charge": -0.08, "angle_from_the_leaving_atom": 54}]}, "intermediate 1", "saddle 2", "the products' complex"], "barrier_at_25_C_kJ_per_mol": {"ωB97M-V": 156.7, "PBE0-D3(BJ)": 161.2, "r²SCAN-D4": 155.0, "LC-ωPBE-D3(BJ)": 178.2, "ωB97M-V in C-PCM": 157.0}}, "net_reaction": {"about": "That bond's reaction with the neutral reagent, between separate molecules in the continuum with no explicit water, each at 1 mol/L but for water, which is pure. Against eight measured equilibria, ωB97M-V's net reactions are 28 kJ/mol (109%) too favourable for the four in which HF replaces a borate's OH, and 6 (47%) off on average for the rest. Against the NBS tables (Wagman et al., J. Phys. Chem. Ref. Data 11, Suppl. 2, 1982), ωB97M-V in SMD hydrates a lone HF 14 kJ/mol (43%) too weakly, and a water 4 kJ/mol (16%) too strongly, which by itself makes the side with HF too high.", "smiles": "F + [SiH2]1[SiH]2[SiH2][SiH]3[SiH2][SiH]1[SiH2][SiH]([SiH2]2)[GeH2]3 >> [F][GeH2][SiH]1[SiH2][SiH]2[SiH2][SiH2][SiH2][SiH]([SiH2]2)[SiH2]1", "free_energy_at_25_C_kJ_per_mol": {"ωB97M-V": 11.3, "PBE0-D3(BJ)": 28.0, "r²SCAN-D4": 15.9, "LC-ωPBE-D3(BJ)": 22.0, "ωB97M-V in C-PCM": 18.0}, "energy_without_thermal_terms_by_ωB97M-V_kJ_per_mol": -19.0}, "other_saddles_or_held_points": {"about": "These are the structures' own B3LYP-D4 energies, with no thermal terms, above the reactants' complex. None is on the paths above.", "list": [{"between": ["the products' complex", "intermediate 2"], "is_a_saddle": true, "energy_kJ_per_mol": 151.3, "changing_bonds_ang": ["Si–H 1.81", "Ge–O 2.15", "O–H 1.30"]}, {"between": ["the reactants' complex", "the products' complex"], "is_a_saddle": true, "energy_kJ_per_mol": 180.1, "changing_bonds_ang": ["Si–H 1.74", "Ge–F 1.82", "O–H 1.37"]}]}, "starts_in_the_search": 9319, "series": ["MH₂–M′ in a ten-atom cage, as on a (100) face, in which what changes is the elements", "GeH₂–Si on an edge of a ten-atom cage cut from silicon and capped with H, as on a (100) face, with Si elsewhere with each etchant"], "structures_ang": {"the separate cluster": ["Si -1.157 -1.137 -2.160", "Si 0.671 -2.024 -0.984", "Si 0.040 -2.414 1.244", "Si -0.646 -0.408 2.247", "Si -2.456 0.486 1.051", "Si -1.829 0.885 -1.177", "Si -0.043 2.409 -1.254", "Si 1.802 1.543 -0.092", "Si 2.450 -0.494 -1.059", "Ge 1.169 1.155 2.187", "H -0.777 -0.907 -3.582", "H -2.287 -2.108 -2.142", "H 1.094 -3.309 -1.613", "H 1.189 -2.989 1.999", "H -1.069 -3.408 1.279", "H -1.052 -0.662 3.660", "H -2.900 1.759 1.685", "H -3.605 -0.462 1.080", "H -2.992 1.444 -1.928", "H 0.325 2.670 -2.674", "H -0.459 3.704 -0.647", "H 2.934 2.512 -0.148", "H 3.623 -1.048 -0.326", "H 2.860 -0.278 -2.475", "H 0.742 2.484 2.850", "H 2.373 0.596 2.980"], "the reactants' complex": ["Si 2.658 0.995 -2.592", "Si 2.628 -1.293 -2.074", "Si 3.503 -1.579 0.086", "Si 2.184 -0.419 1.640", "Si 2.137 1.863 1.100", "Si 1.304 2.165 -1.074", "Si -0.890 1.347 -1.240", "Si -0.938 -0.924 -0.654", "Si 0.421 -2.090 -2.172", "Ge -0.043 -1.294 1.537", "F -3.942 0.824 1.635", "O -3.883 -1.637 2.440", "O -1.949 2.174 2.603", "O -4.695 0.639 -0.835", "H 2.157 1.209 -3.979", "H 4.056 1.506 -2.530", "H 3.470 -2.040 -3.054", "H 3.532 -3.027 0.435", "H 4.905 -1.075 0.121", "H 2.738 -0.603 3.012", "H 3.510 2.434 1.187", "H 1.280 2.591 2.077", "H 1.319 3.619 -1.411", "H -1.796 2.150 -0.379", "H -1.352 1.489 -2.649", "H -2.332 -1.447 -0.734", "H 0.403 -3.546 -1.856", "H -0.099 -1.922 -3.559", "H -0.015 -2.814 1.818", "H -0.923 -0.639 2.624", "H -2.966 -1.799 2.703", "H -3.891 -0.685 2.137", "H -1.173 1.606 2.496", "H -2.703 1.645 2.217", "H -4.384 0.709 0.112", "H -4.230 -0.133 -1.189"], "saddle 1": ["Si -0.246 -3.543 -1.266", "Si -1.653 -1.667 -1.292", "Si -0.500 0.114 -2.303", "Si 1.767 0.397 -1.723", "Si 2.914 -1.554 -1.082", "Si 1.587 -3.065 0.117", "Si 0.907 -2.143 2.169", "Si -0.361 -0.170 1.926", "Si -2.235 -1.182 0.929", "Ge 2.322 2.162 -0.202", "F 4.110 2.374 -0.553", "O -0.835 2.865 0.572", "O -3.439 2.379 -0.358", "O -0.423 4.800 2.456", "H 0.218 -3.907 -2.637", "H -1.001 -4.716 -0.737", "H -2.829 -1.951 -2.173", "H -1.223 1.402 -2.119", "H -0.469 -0.145 -3.774", "H 2.434 0.892 -2.967", "H 4.118 -1.149 -0.301", "H 3.406 -2.204 -2.332", "H 2.398 -4.308 0.306", "H 2.184 -1.896 2.915", "H 0.266 -3.277 2.913", "H -0.876 -0.137 3.362", "H -2.829 -2.442 1.488", "H -3.405 -0.243 0.856", "H 1.781 3.562 -0.543", "H 2.335 1.899 1.309", "H -1.753 2.736 0.242", "H -0.584 1.979 0.939", "H -3.330 2.169 -1.300", "H -3.638 1.521 0.053", "H -0.519 4.365 3.316", "H -0.597 4.084 1.795"], "intermediate 1": ["Si -1.215 -3.185 -1.294", "Si -2.886 -1.639 -0.743", "Si -2.395 0.426 -1.755", "Si -0.142 1.125 -1.796", "Si 1.458 -0.594 -1.642", "Si 0.794 -2.432 -0.351", "Si 0.532 -1.875 1.917", "Si -1.104 -0.230 2.323", "Si -2.970 -1.466 1.599", "Ge 0.461 2.930 -0.340", "F 2.121 3.268 -1.251", "O -1.468 2.750 0.994", "O 4.298 2.160 -0.162", "O 3.452 1.075 2.254", "H -1.069 -3.345 -2.770", "H -1.582 -4.523 -0.744", "H -4.185 -2.087 -1.336", "H -3.223 1.506 -1.142", "H -2.806 0.349 -3.188", "H 0.056 1.744 -3.143", "H 2.736 -0.022 -1.136", "H 1.718 -1.065 -3.034", "H 1.846 -3.481 -0.529", "H 1.897 -1.413 2.342", "H 0.370 -3.188 2.624", "H -1.237 -0.472 3.820", "H -3.185 -2.865 2.099", "H -4.253 -0.759 1.914", "H -0.111 4.330 -0.598", "H 1.116 2.696 1.023", "H -2.308 2.727 0.506", "H -1.395 1.850 1.442", "H 4.545 1.423 -0.742", "H 3.510 2.564 -0.596", "H 2.904 0.297 2.064", "H 3.720 1.423 1.371"], "saddle 2": ["Si -1.548 -3.071 -1.038", "Si -3.013 -1.256 -0.818", "Si -2.049 0.718 -1.665", "Si 0.266 1.059 -1.355", "Si 1.503 -0.930 -1.185", "Si 0.430 -2.560 0.112", "Si -0.005 -1.868 2.316", "Si -1.613 -0.154 2.528", "Si -3.509 -1.046 1.465", "Ge 0.858 2.539 0.433", "F 2.812 2.515 -0.380", "O -0.919 2.658 1.406", "O 3.839 1.931 -2.754", "O 4.553 1.142 1.070", "H -1.241 -3.360 -2.468", "H -2.196 -4.288 -0.469", "H -4.246 -1.511 -1.624", "H -2.784 1.895 -1.116", "H -2.271 0.730 -3.141", "H 0.729 1.755 -2.592", "H 2.857 -0.634 -0.645", "H 1.689 -1.481 -2.559", "H 1.312 -3.767 0.136", "H 1.307 -1.450 2.899", "H -0.388 -3.111 3.056", "H -1.941 -0.213 4.004", "H -3.981 -2.381 1.948", "H -4.681 -0.127 1.597", "H 0.881 4.054 0.191", "H 1.498 2.010 1.721", "H -1.665 2.919 0.840", "H -1.221 1.504 1.867", "H 3.087 1.764 -3.341", "H 3.426 2.153 -1.883", "H 4.330 0.213 0.908", "H 3.896 1.647 0.532"], "the products' complex": ["Si -1.431 -2.989 -1.230", "Si -2.872 -1.201 -0.755", "Si -2.110 0.689 -1.919", "Si 0.105 1.326 -1.449", "Si 1.510 -0.553 -1.518", "Si 0.712 -2.472 -0.428", "Si 0.633 -2.330 1.911", "Si -1.022 -0.887 2.743", "Si -3.058 -0.998 1.576", "Ge 0.145 2.694 0.511", "F 2.520 2.689 -0.068", "O -1.646 2.686 1.107", "O 3.562 1.028 1.628", "O 3.832 2.516 -2.280", "H -1.379 -3.224 -2.700", "H -1.927 -4.238 -0.587", "H -4.235 -1.529 -1.271", "H -3.031 1.836 -1.678", "H -2.216 0.347 -3.368", "H 0.533 2.204 -2.577", "H 2.880 -0.237 -1.039", "H 1.628 -0.930 -2.958", "H 1.645 -3.588 -0.771", "H 1.959 -1.897 2.440", "H 0.371 -3.702 2.432", "H -1.282 -1.240 4.169", "H -3.775 -2.219 2.045", "H -3.903 0.175 1.936", "H 0.363 4.194 0.230", "H 0.773 2.191 1.811", "H -2.239 3.064 0.440", "H -0.500 0.499 2.716", "H 3.138 1.648 0.968", "H 2.934 0.298 1.723", "H 3.311 2.567 -1.427", "H 4.073 1.583 -2.365"], "held point 1": ["Si 3.030 1.611 -1.569", "Si 2.517 -0.431 -2.599", "Si 0.268 -0.342 -3.249", "Si -1.224 0.447 -1.604", "Si -0.373 1.771 0.149", "Si 1.946 1.682 0.508", "Si 2.443 -0.260 1.727", "Si 1.282 -2.025 0.684", "Si 2.783 -2.234 -1.119", "Ge -2.653 -1.352 -0.935", "F -4.191 -0.518 -0.360", "O -1.351 -1.229 2.750", "O -3.536 2.740 2.795", "O -3.785 0.042 2.347", "H 2.626 2.756 -2.436", "H 4.504 1.721 -1.364", "H 3.326 -0.573 -3.849", "H -0.202 -1.689 -3.684", "H 0.111 0.565 -4.423", "H -2.204 1.309 -2.337", "H -0.753 3.169 -0.214", "H -1.107 1.448 1.402", "H 2.315 2.952 1.209", "H 1.935 0.002 3.114", "H 3.936 -0.309 1.882", "H 1.858 -3.166 1.519", "H 4.250 -2.325 -0.815", "H 2.507 -3.451 -1.951", "H -2.321 -2.239 0.269", "H -3.181 -2.191 -2.118", "H -0.788 -0.706 3.342", "H -0.778 -1.413 1.970", "H -3.599 1.769 2.617", "H -2.655 2.985 2.475", "H -4.025 -0.112 1.413", "H -2.912 -0.403 2.456"], "intermediate 2": ["Si -3.765 1.395 -1.174", "Si -2.269 2.780 -0.018", "Si -1.700 1.803 2.044", "Si -1.260 -0.506 2.001", "Si -2.569 -1.717 0.475", "Si -2.710 -0.654 -1.610", "Si -0.581 -0.325 -2.556", "Si 0.970 1.033 -1.401", "Si -0.328 3.006 -1.316", "Ge 1.032 -0.966 1.484", "F 1.467 -2.258 2.766", "O 4.208 -2.353 -0.448", "O 4.148 -2.923 2.297", "O 4.270 0.354 -0.989", "H -4.157 2.063 -2.449", "H -5.020 1.174 -0.396", "H -2.950 4.076 0.299", "H -0.509 2.490 2.621", "H -2.821 2.003 3.009", "H -1.480 -1.058 3.372", "H -1.992 -3.087 0.355", "H -3.938 -1.867 1.050", "H -3.608 -1.492 -2.467", "H -0.040 -1.704 -2.780", "H -0.823 0.209 -3.935", "H 0.507 0.598 0.000", "H 0.438 4.153 -0.731", "H -0.745 3.481 -2.673", "H 1.327 -1.786 0.219", "H 2.121 0.064 1.817", "H 3.325 -2.631 -0.736", "H 4.227 -1.380 -0.626", "H 4.187 -2.704 1.338", "H 3.222 -2.739 2.544", "H 4.480 0.851 -0.182", "H 3.337 0.620 -1.203"], "held point 2": ["Si -1.281 -3.179 -1.368", "Si -2.793 -1.540 -0.643", "Si -2.254 0.458 -1.747", "Si 0.042 0.978 -1.881", "Si 1.623 -0.739 -1.558", "Si 0.832 -2.672 -0.490", "Si 0.680 -2.264 1.816", "Si -0.523 -0.269 2.168", "Si -2.624 -1.218 1.676", "Ge 0.590 2.953 -0.648", "F 2.202 3.448 -1.401", "O -2.074 2.747 1.548", "O 4.207 2.204 0.022", "O 2.770 1.114 2.181", "H -1.243 -3.247 -2.858", "H -1.719 -4.519 -0.882", "H -4.172 -1.910 -1.089", "H -2.961 1.612 -1.120", "H -2.730 0.390 -3.159", "H 0.253 1.472 -3.277", "H 2.792 -0.177 -0.827", "H 2.105 -1.093 -2.926", "H 1.786 -3.772 -0.833", "H 2.095 -2.177 2.299", "H 0.151 -3.524 2.435", "H -0.623 -0.384 3.685", "H -2.993 -2.526 2.312", "H -3.757 -0.301 2.026", "H -0.283 4.184 -0.963", "H 0.971 2.888 0.834", "H -2.674 2.547 0.812", "H -1.499 1.950 1.606", "H 4.480 1.435 -0.501", "H 3.562 2.670 -0.548", "H 1.847 0.960 1.907", "H 3.215 1.498 1.392"]}, "run_times": ["search by a learned potential (OrbMol-v2) plus a model of solvation (36 atoms): 939 s on 32 vCPUs (AMD EPYC).", "convergence of saddles, with the descents to their ends, by B3LYP-D4 in C-PCM water, in PySCF, 8 runs (36 atoms): 782 to 5,633 s each on 16 vCPUs (AMD EPYC).", "relaxation of the lowest candidates by B3LYP-D4 in C-PCM water, in PySCF, 7 runs (26 to 36 atoms): 74 to 2,774 s each on 16 vCPUs (AMD EPYC, Intel Xeon).", "vibrations by B3LYP-D4 in C-PCM water, in PySCF, 18 runs (26 to 36 atoms): 820 to 1,898 s each on 32 vCPUs (AMD EPYC, Intel Xeon).", "def2-TZVPD single points in PySCF, in four functionals in SMD water, and in ωB97M-V also in C-PCM and a vacuum, 12 runs (26 to 36 atoms): 373 to 2,121 s each on 8 vCPUs (AMD EPYC, Intel Xeon).", "search by a learned potential (OrbMol-v2) plus a model of solvation, 3 runs (10 to 28 atoms): 41 to 260 s each on 16 vCPUs (AMD EPYC, Intel Xeon).", "relaxation of the lowest candidates by B3LYP-D4 in C-PCM water, in PySCF, 2 runs (2 to 10 atoms): 12 to 149 s each on 4 vCPUs (AMD EPYC, Intel Xeon).", "vibrations by B3LYP-D4 in C-PCM water, in PySCF, 2 runs (2 to 10 atoms): 7 to 75 s each on 4 vCPUs (AMD EPYC, Intel Xeon).", "search by a learned potential (OrbMol-v2) plus a model of solvation (2 atoms): 11 s on 4 vCPUs (AMD EPYC).", "def2-TZVPD single points in PySCF, in four functionals in SMD water, and in ωB97M-V also in C-PCM and a vacuum, 2 runs (2 to 10 atoms): 11 to 136 s each on 4 vCPUs (AMD EPYC, Intel Xeon)."]}